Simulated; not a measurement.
{"formula": "Ti3Ni2Cu", "space_group": "Cmmm", "property": "orbital make-up of the electronic states", "method": {"name": "r²SCAN, with Löwdin's projections of the states", "program": "our DFT code", "known_error": "In our tests on 61 crystals, our DFT code and VASP agreed within 0.05 eV on a centre and 1 point on a share nine times in ten, but another choice of orbitals often changes a share by 10 to 60% of itself, and typically moves a centre by 0.1 eV, or by 0.3 for an early metal's d and 0.7 for a metal's p."}, "notes": ["Our DFT code projects the states on free atoms' orbitals, made orthogonal by Löwdin's method, and our own script averages over energy, so counts and shares are approximate.", "A shell's centre is the mean energy of the middle 80% of its filled states, over all its element's atoms, and its marks are the means around their 10% and 90% points. Its count includes its share of the bonds, so a formally empty shell has one too.", "Energies are from the Fermi level, and states are counted down to −12 eV, or −17 for Ti 3d. A shell may have gaps between its marks, so its centre is a mean and needn't be a level. Weight in a distant band can pull a mark far out, and the centre too.", "Densities of states are of both spins, and are converged to about 5%, except beside narrow peaks and in dips. Those at the Fermi level are averaged over about 0.1 eV, so beside a steep edge they take in its tail.", "The rest of the states lies in shells that aren't named, such as most elements' outer s, or in no orbital, as between the atoms. Most metals' empty p shells aren't projected on, so their neighbours' counts and shares take in part of that weight.", "The remaining notes are on the crystal's structure and ground state.", "r²SCAN can give a metal moments that are too large, or that the real one lacks, and can choose the wrong order."], "caution": "The crystal's structure or ground state is in some doubt; see the notes after the results.", "structure": {"cell": {"a": 4.226, "b": 12.886, "c": 3.025}, "sites": [["Ti", "2a", 0, 0, 0], ["Ti", "4i", 0, 0.3255, 0], ["Ni", "4j", 0, 0.1503, 0.5], ["Cu", "2c", 0.5, 0, 0.5]], "relaxed_in": "r²SCAN", "starting_structure": "a calculated one from the Alexandria database"}, "values": {"filled_shells": {"Ti 3d": {"electrons_per_atom": 3.0, "centre_eV": -2.0, "lower_mark_eV": -4.2, "upper_mark_eV": -0.2}, "Ni 3d": {"electrons_per_atom": 8.8, "centre_eV": -2.42, "lower_mark_eV": -3.5, "upper_mark_eV": -1.1}, "Cu 3d": {"electrons_per_atom": 9.6, "centre_eV": -3.58, "lower_mark_eV": -4.3, "upper_mark_eV": -2.3}}, "states_at_the_fermi_level_per_eV_per_atom": 1.03, "mean_states_per_eV_per_atom_in_ranges_from_the_fermi_level": {"−1.5 to 0 eV": 0.84, "−0.3 to 0 eV": 1.12, "0 to 0.3 eV": 0.97, "0 to 1.5 eV": 1.09}, "shares_at_the_fermi_level_percent": {"Ti 3d": 62, "Ni 3d": 21, "Cu 3d": 3, "the rest": 14}, "states_at_the_fermi_level_per_eV_per_atom_of_its_element": {"Ti 3d": 1.27, "Ni 3d": 0.65, "Cu 3d": 0.21}}, "ground_state": {"method": "r²SCAN", "program": "our DFT code", "energy_above_hull_meV_per_atom": 74, "magnetic_order": "antiferromagnetic", "kind_of_order_is_decided_in_this_method": false}, "notes_on_the_results": {"notes": ["Within 1.5 eV of the Fermi level the density of states, per eV and atom and averaged over about 0.1 eV, is highest (1.33) at +1.05 eV. Within 1.5 eV of the Fermi level it is lowest (0.47) at −1.45 eV.", "The remaining notes are on the crystal's structure and ground state.", "The magnetic order is undecided, since the lowest states are too close to rank with confidence."]}, "run_times": {"this_property": ["Our DFT code, r²SCAN single point with density of states (12 atoms, 324 k-points, 1,760-point k-mesh for the density of states, spin-polarised): 63 s on 16 vCPUs (AMD EPYC)."]}}